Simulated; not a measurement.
{"formula": "PbNbVO6", "space_group": "P3", "property": "band gap", "method": {"name": "HSE06, without phonons or spin–orbit coupling, but for the values that name the coupling", "program": "dft", "known_error": "In our tests on 25 oxides of early transition metals to which it gave 2 to 4 eV, HSE06 missed the measured gap, mostly an edge of absorption, by 0.4 eV on average, and was usually too wide."}, "notes": ["HSE06's band edges were sought on its k-mesh, at points where the ground state's bands lie at or near their edges, and where its own levels pointed to a narrower gap. So a place that symmetry doesn't fix is usually taken from those bands, and is only rough.", "The change that spin–orbit coupling makes to the gap is from HSE06 made self-consistent with it.", "Coordinates of k are in the reciprocal axes of the conventional cell."], "values": {"band_gap_eV": 2.95, "gap_type": "indirect", "valence_top_at": "A", "conduction_bottom_at": "L", "least_direct_gap_eV": 3.22, "least_direct_gap_at": "near k = (0, 0, 0.46)", "band_gap_with_spin_orbit_eV": 2.88, "least_direct_gap_with_spin_orbit_eV": 3.11}, "structure": {"cell": {"a": 5.177, "c": 5.33}, "sites": [["Pb", "1a", 0, 0, 0], ["Nb", "1b", "1/3", "2/3", 0.4365], ["V", "1c", "2/3", "1/3", 0.5417], ["O", "3d", 0.3804, 0.0147, 0.2839], ["O", "3d", 0.4004, 0.3897, 0.6911]], "relaxed_in": "r²SCAN", "starting_structure": "a calculated one from the Alexandria database"}, "ground_state": {"method": "r²SCAN", "program": "dft", "energy_above_hull_meV_per_atom": 41, "band_gap_eV": 2.09, "band_gap_with_spin_orbit_eV": 2.04, "magnetic_order": "none"}, "run_times": {"this_property": ["HSE06 single point with band energies, 2 runs (9 atoms): 9 s (4×4×4 k-mesh, bands at 2 k-points) and 10 s (81 k-points, bands at 4 k-points) on 16 vCPUs (AMD EPYC).", "HSE06+SOC single point with band energies (9 atoms, 4×4×4 k-mesh, bands at 2 k-points): 3.0 min on 16 vCPUs (Intel Xeon).", "Together these used 53 vCPU-minutes."]}}